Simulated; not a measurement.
{"formula": "Rb2MgSnCl6", "space_group": "Fm-3m", "property": "band gap", "method": {"name": "HSE06, without phonons or spin–orbit coupling, but for the values that name the coupling", "program": "dft", "known_error": "In our tests on 31 oxides and halides of Zn, Cd, Ga, In, Ge, Sn or Sb, HSE06's gap was nearly always narrower than the measured one, by 0.55 eV on average."}, "notes": ["The change that spin–orbit coupling makes to the gap is from HSE06 made self-consistent with it."], "values": {"band_gap_eV": 3.86, "gap_type": "indirect", "valence_top_at": "W", "conduction_bottom_at": "L", "least_direct_gap_eV": 4.22, "least_direct_gap_at": "L", "band_gap_with_spin_orbit_eV": 3.82, "least_direct_gap_with_spin_orbit_eV": 4.18}, "structure": {"cell": {"a": 10.478}, "sites": [["Rb", "8c", 0.25, 0.25, 0.25], ["Mg", "4a", 0, 0, 0], ["Sn", "4b", 0.5, 0.5, 0.5], ["Cl", "24e", 0.2365, 0, 0]], "relaxed_in": "r²SCAN+rVV10", "starting_structure": "a calculated one from the Open Quantum Materials Database"}, "ground_state": {"method": "r²SCAN+rVV10", "program": "dft", "energy_above_hull_meV_per_atom": 45, "band_gap_eV": 3.39, "band_gap_with_spin_orbit_eV": 3.34, "magnetic_order": "none"}, "run_times": {"this_property": ["HSE06 single point with band energies (10 atoms, 16 k-points, bands at 2 k-points): 10 s on 16 vCPUs (Intel Xeon).", "HSE06+SOC single point with band energies (10 atoms, 16 k-points, bands at 2 k-points): 52 s on 16 vCPUs (Intel Xeon).", "Together these used 17 vCPU-minutes."]}}